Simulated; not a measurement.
{"formula": "Y3MgPd3", "space_group": "Cmcm", "property": "orbital make-up of the electronic states", "method": {"name": "r²SCAN, with Löwdin's projections of the states", "program": "our DFT code", "known_error": "In our tests on 61 crystals, our DFT code and VASP agreed within 0.05 eV on a centre and 1 point on a share nine times in ten, but another choice of orbitals often changes a share by 10 to 60% of itself, and typically moves a centre by 0.1 eV, or by 0.3 for an early metal's d and 0.7 for a metal's p."}, "notes": ["Our DFT code projects the states on free atoms' orbitals, made orthogonal by Löwdin's method, and our own script averages over energy, so counts and shares are approximate.", "A shell's centre is the mean energy of the middle 80% of its filled states, over all its element's atoms, and its marks are the means around their 10% and 90% points. Its count includes its share of the bonds, so a formally empty shell has one too.", "Energies are from the Fermi level, and states are counted down to −12 eV, or −17 for Y 4d. A shell may have gaps between its marks, so its centre is a mean and needn't be a level. Weight in a distant band can pull a mark far out, and the centre too.", "Densities of states are of both spins, and are converged to about 5%, except beside narrow peaks and in dips. Those at the Fermi level are averaged over about 0.1 eV, so beside a steep edge they take in its tail.", "The rest of the states lies in shells that aren't named, such as most elements' outer s, or in no orbital, as between the atoms. Most metals' empty p shells aren't projected on, so their neighbours' counts and shares take in part of that weight.", "The d shell of Y is wide enough to take in part of the neighbours' states, so its weight in the filled states and at the Fermi level can be too high."], "values": {"filled_shells": {"Y 4d": {"electrons_per_atom": 2.0, "centre_eV": -2.23, "lower_mark_eV": -4.3, "upper_mark_eV": -0.3}, "Pd 4d": {"electrons_per_atom": 9.3, "centre_eV": -3.57, "lower_mark_eV": -4.4, "upper_mark_eV": -2.7}}, "states_at_the_fermi_level_per_eV_per_atom": 0.66, "mean_states_per_eV_per_atom_in_ranges_from_the_fermi_level": {"−1.5 to 0 eV": 0.47, "−0.3 to 0 eV": 0.53, "0 to 0.3 eV": 0.9, "0 to 1.5 eV": 0.96}, "shares_at_the_fermi_level_percent": {"Y 4d": 58, "Pd 4d": 10, "the rest": 32}, "states_at_the_fermi_level_per_eV_per_atom_of_its_element": {"Y 4d": 0.9, "Pd 4d": 0.16}}, "structure": {"cell": {"a": 4.204, "b": 10.473, "c": 14.101}, "sites": [["Y", "4c", 0, 0.0318, 0.25], ["Y", "8f", 0, 0.3039, 0.1068], ["Mg", "4a", 0, 0, 0], ["Pd", "4c", 0, 0.7563, 0.25], ["Pd", "8f", 0, 0.4064, 0.593]], "relaxed_in": "r²SCAN", "starting_structure": "a calculated one from the Alexandria database"}, "ground_state": {"method": "r²SCAN", "program": "our DFT code", "energy_above_hull_meV_per_atom": 41, "magnetic_order": "none"}, "notes_on_the_results": {"notes": ["Within 1.5 eV of the Fermi level the density of states, per eV and atom and averaged over about 0.1 eV, is highest (1.09) at +0.85 eV. Within 1.5 eV of the Fermi level it is lowest (0.39) at −0.80 eV."]}, "run_times": {"this_property": ["Our DFT code, r²SCAN single point with density of states (14 atoms, 243 k-points, 1,445-point k-mesh for the density of states): 58 s on 16 vCPUs (AMD EPYC)."]}}